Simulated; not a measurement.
{"property": "XPS core-level shifts at a defect", "host": "wurtzite AlN", "formula": "AlN", "space_group": "P6_3mc", "defect": "Ga on a site of Al next to Zn on a site of Al", "symbol": "Ga_Al–Zn_Al(-1)", "charge": -1, "series": ["Core-level shifts of Ga in wurtzite AlN", "Core-level shifts of Zn in wurtzite AlN", "Core-level shifts of the host's atoms around a guest on a site of Al next to Zn on a site of Al in wurtzite AlN"], "method": "Every value is calculated by DFT, and not measured, in the plane-wave PAW program VASP 6.6.1. The cell has 160 sites, on a lattice from r²SCAN in our DFT code, with one mean-value k-point, a cutoff of 410 eV, a finer grid for the density than usual and the PAW files Al_GW, Ga_d_GW, N and Zn. The start is the lowest state of this charge in an earlier search of many sites, shapes and spins, in r²SCAN and HSE06. Its relaxation is in the meta-GGA r²SCAN, as a closed shell. That state's bonds, charges and core levels are used to choose at most three atoms, within 5.5 Å of the defect. On that structure, r²SCAN, the screened hybrid HSE06 and the GGA PBEsol give each one's binding energy as the difference of two total energies (ΔSCF), without and with a whole core hole. Its electron leaves the cell, the valence electrons relax, and the atoms and the other core electrons are held. The hole has no spin, and there is no spin–orbit coupling. Such an energy holds a constant of the PAW file, so only its shift is given, from a reference in the same supercell. Our own code aligns each cell with the perfect one by its far atoms' core levels, and takes out the potential of a charged defect's images, as Kumagai and Oba's point charges (Phys. Rev. B 89, 195205) in the crystal's calculated static permittivity. Bader charges are from critic2, with the smooth valence density summed in the whole density's basins, so they can differ from all-electron ones. The warm-ups start from neutral atoms' density, which in a charged cell draws a harmless warning from VASP's mixer (BRMIX).", "definitions": "A positive shift is to a higher binding energy. It's that between two peaks of one sample, with one Fermi level, in the limit of few defects. A defect that moves the Fermi level also moves all the peaks together, which isn't counted. A charged defect's own potential is counted, with no screening by free carriers or by a nearby defect of the other sign. The initial-state part is from the Kohn–Sham core level in the ground state, and the screening part is the rest, which is negative where the electrons screen the hole better than at the reference. The final state is the one that an SCF with a closed shell reached, and there are no satellites, widths or intensities. Few atoms lie beside a dilute defect, so a shift doesn't show that its peak could be seen. A small v is a vacancy.", "lab_check": "This method missed its lab check, whose mark was a mean miss of 25%. On 36 shifts of a host's atom with one or two known bonds changed, r²SCAN's mean miss was 0.63 eV, or 56% of the measured shifts' mean size (59% in HSE06 and 52% in PBEsol). Of the 34 that were measured at 0.3 eV or more, it gave 33 the right sign and 1 almost no shift, but it gave the smaller shift of Si–H in silicon the wrong sign. All are lines of O, C, Si, Ge or As, so no metal's line was checked, and none was measured at a lone defect in a bulk crystal. They are of the same bond at a surface, at an interface or in a film, where its strain, screening and charge differ. Our shift was too large in 13 of the 14 where our defect was charged (mostly O–H), and too small in 15 of the 22 where it was neutral. On 6 shifts between two forms of a guest, mostly in heavily doped or implanted samples, r²SCAN's mean miss was 2.55 eV (89%), with every sign right. Most of that miss is from two shifts in SiO₂ between forms of opposite charge, which it made about 2.5 times too large.", "known_error": "In our tests in r²SCAN, a cell about twice as large moved 35 shifts at 16 charged defects by a mean 0.02 eV (1.5% of their mean size) and at most 0.08, and 12 shifts at 6 neutral ones by a mean 0.04 eV (6%) and at most 0.15, at a deep defect in silicon. A cutoff of 600 eV with harder PAW files for the light elements moved 20 shifts by a mean 0.01 eV (0.7%). Like atoms' core levels in the perfect cells differ by up to 0.04 eV, and mostly by under 0.01, so a shift of under 0.1 eV means little. Searching 61 defects again, with three times the random moves, found a lower state at 7 of their 183 stable charges (4%).", "lines": [{"line": "Ga 2p", "atom": "Ga1", "which": "the defect's own Ga", "neighbours_in_r²SCAN": "4 N at 1.91 to 1.96 Å", "Bader_charge_in_r²SCAN_e": 1.6, "against": "the line of Ga_Al(0) in the same crystal", "shift_eV": {"r²SCAN": -0.61, "HSE06": -0.61, "PBEsol": -0.6}, "agreement_between_methods": "The three methods agree on the sign. They span 0.01 eV, or 2% of their mean size.", "parts_in_r²SCAN_eV": {"initial_state": -0.6, "screening": -0.01}, "alignment_and_images_included_in_r²SCAN_eV": -0.44, "reference_sites_in_r²SCAN": [{"neighbours": "4 N at 1.94 to 1.95 Å", "Bader_charge_e": 1.6}]}, {"line": "Zn 2p", "atom": "Zn2", "which": "the defect's own Zn", "neighbours_in_r²SCAN": "4 N at 2.01 to 2.03 Å", "Bader_charge_in_r²SCAN_e": 1.08, "against": "the line of Zn_Al(-1) in the same crystal", "shift_eV": {"r²SCAN": -0.01, "HSE06": -0.01, "PBEsol": -0.01}, "agreement_between_methods": "The three methods agree that it's within 0.1 eV of zero. They span 0.00 eV.", "parts_in_r²SCAN_eV": {"initial_state": 0.01, "screening": -0.02}, "alignment_and_images_included_in_r²SCAN_eV": 0.01, "reference_sites_in_r²SCAN": [{"neighbours": "4 N at 2.02 to 2.03 Å", "Bader_charge_e": 1.08}]}, {"line": "N 1s", "atom": "N3", "which": "the N whose bonds the defect changes most, or one of several such, which is on or near a site of its own, 1.9 Å from the nearest part of the defect", "neighbours_in_r²SCAN": "2 Al at 1.84 Å, 1 Ga at 1.91 Å and 1 Zn at 2.01 Å", "Bader_charge_in_r²SCAN_e": -2.05, "against": "the line of N in the perfect crystal", "shift_eV": {"r²SCAN": -0.95, "HSE06": -0.95, "PBEsol": -0.86}, "agreement_between_methods": "The three methods agree on the sign. They span 0.09 eV, or 10% of their mean size.", "parts_in_r²SCAN_eV": {"initial_state": -0.68, "screening": -0.27}, "alignment_and_images_included_in_r²SCAN_eV": -0.44, "reference_sites_in_r²SCAN": [{"neighbours": "4 Al at 1.89 to 1.90 Å", "Bader_charge_e": -2.41}]}], "structure_in_r²SCAN": {"shape": "One Ga lies on a 4-fold site of Al, with 4 N at 1.91 to 1.96 Å. One Zn lies on a 4-fold site of Al, with 4 N at 2.01 to 2.03 Å. Those two atoms are 3.09 Å apart.", "largest_force_eV_per_Å": 0.01, "triplet_above_the_closed_shell_at_this_structure_and_k_point_eV": 5.3, "nearest_and_most_shifted_atoms": {"columns": "atom, x, y and z (Å from the defect's middle), Bader charge (e), and initial-state shift (eV; Al 2p, Ga 2p, N 1s and Zn 2p) from its own site in the perfect crystal, or for one of the defect's own atoms from its reference", "rows": ["Ga1 0.783 0.453 -1.251 +1.60 -0.60", "Zn2 -0.782 -0.452 1.251 +1.08 +0.01", "N3 0.879 0.508 0.655 -2.05 -0.68", "N4 -0.813 -0.470 -1.886 -2.21 -0.31", "N5 2.382 -0.474 -1.895 -2.22 -0.28", "N6 0.781 2.302 -1.894 -2.22 -0.28", "N7 -2.424 0.512 0.588 -2.26 -0.91", "N8 -0.770 -2.358 0.587 -2.26 -0.90", "N9 -0.773 -0.447 3.279 -2.27 -0.83", "Al10 -2.322 0.451 3.719 +2.41 -0.57", "Al11 -0.771 -2.238 3.720 +2.41 -0.56", "Al12 0.780 0.450 3.716 +2.41 -0.56", "Al13 2.342 -0.443 1.227 +2.41 -0.65", "Al14 0.789 2.252 1.227 +2.41 -0.64", "Al15 -2.337 0.455 -1.262 +2.41 -0.64", "Al16 -0.775 -2.252 -1.263 +2.41 -0.64"]}, "references": {"Ga_Al(0)": "One Ga lies on a 4-fold site of Al, with 4 N at 1.94 to 1.95 Å.", "Zn_Al(-1)": "One Zn lies on a 4-fold site of Al, with 4 N at 2.02 to 2.03 Å."}, "primitive_cell_Å": ["3.1071 0.0000 0.0000", "-1.5536 2.6908 0.0000", "0.0000 0.0000 4.9789"], "supercell_matrix": [[-4, 0, 0], [1, -2, 2], [2, 5, 0]], "nearest_image_Å": 12.4}, "run_times": ["r²SCAN relaxation in VASP, with core levels and a triplet's single point, 3 runs (160 atoms): 300 to 936 s each on 16 vCPUs (AMD EPYC, Intel Xeon).", "r²SCAN relaxation of the perfect cell in VASP, with core levels (160 atoms): 212 s on 16 vCPUs (AMD EPYC).", "r²SCAN single point in VASP, and its Bader charges in critic2, 4 runs (160 atoms): 268 to 592 s each on 16 vCPUs (AMD EPYC, Intel Xeon).", "r²SCAN single points without a core hole and with each, in VASP, from a semilocal warm-up, 4 runs (160 atoms): 349 to 783 s each on 16 vCPUs (AMD EPYC, Intel Xeon).", "HSE06 single point without a core hole, in VASP, from a semilocal warm-up, 4 runs (160 atoms): 517 to 729 s each on 16 vCPUs (AMD EPYC, Intel Xeon).", "HSE06 single point with a core hole, in VASP, from a semilocal warm-up, 6 runs (160 atoms): 332 to 688 s each on 16 vCPUs (AMD EPYC, Intel Xeon).", "PBEsol single points without a core hole and with each, in VASP, from a semilocal warm-up, 4 runs (160 atoms): 110 to 433 s each on 16 vCPUs (AMD EPYC).", "PBEsol single point without a core hole, in VASP, from a semilocal warm-up (160 atoms): 184 s on 16 vCPUs (AMD EPYC)."]}